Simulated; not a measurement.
{"series": "Permittivity and gap: rutile TiO₂ with 1 Mg for Ti and 1 O vacancy in 8 formula units, in the lowest arrangement found, as a (hkl) film clamped to the lattice of SnO₂", "what_changes": "the film's plane", "about": "These values are gathered from the members' own records, and the series may have further members that aren't given here. A pair of members is compared in the methods that have both. The methods disagree on it if two put it in opposite orders, each by more than any stated margin, and it's otherwise too close to tell if one is within that margin. Signs are counted likewise. A percentage is null where the mean size is within the margin. Agreement between methods doesn't show that they're right.", "quantities": [{"quantity": "1000 over the static permittivity normal to the film", "methods_and_checks": ["DFT in VASP at 0 K, in small ordered cells, from structures that the learned potential PET-MAD proposed. Each functional has its own relaxations. A ferroelectric cell's permittivity is that of one frozen domain. So a dopant or strain that makes it more polar can lower it here, and yet raise it at room temperature, by bringing the Curie point nearer. No such permittivity has a check against measurements. Of the checks against measurements that bear on such cells, r²SCAN+rVV10 passed 1 and missed 4, as the members' records say. It missed the check of changes with doping and alloying. A doped cell is one arrangement in one shape of cell, either of which can decide the sign of a change. Undoped rutile TiO₂ is much too soft here. Its permittivity in r²SCAN+rVV10 is about 270 along a and 440 along c, against a measured 90 and 167 at room temperature, and 115 and 251 at 4 K (Samara and Peercy). So it probably turns polar too readily with strain or dopants. In PBEsol even the stress-free crystal distorts, by its vibration at (½, ½, ¼), which the real one doesn't."], "members": [{"member": "(101)", "note": "By formal charges, its ions' shifts give a polarisation in µC/cm² of 17.7 in r²SCAN+rVV10, 20.1 in PBEsol and 19.4 in the LDA. Since the film keeps the shear of its dopants' order, lengths in its plane differ by up to 1.1% in r²SCAN+rVV10 from those of an unsheared film on that electrode, whose permittivity could differ by tens of percent. Its own record lists a doubt.", "r²SCAN+rVV10": 11.6, "PBEsol": 9.8, "LDA": 9.2}, {"member": "(110)", "note": "By formal charges, its ions' shifts give a polarisation in µC/cm² of 12.8 in r²SCAN+rVV10, 15.8 in PBEsol and 21.6 in the LDA. Since the film keeps the shear of its dopants' order, lengths in its plane differ by up to 1.3% in r²SCAN+rVV10 from those of an unsheared film on that electrode, whose permittivity could differ by tens of percent. Its own record lists a doubt.", "r²SCAN+rVV10": 30.5, "PBEsol": 30.3, "LDA": 31.8}], "agreement": {"margin": 0.5, "all methods": {"on_each_member's_sign": {"agree": 2, "disagree": 0}, "on_each_pair's_order": {"agree": 1, "disagree": 0}}, "PBEsol against r²SCAN+rVV10": {"on_each_member's_sign": {"agree": 2, "disagree": 0}, "on_each_pair's_order": {"agree": 1, "disagree": 0}, "mean_difference": -1.0, "mean_absolute_difference_as_percent_of_the_mean_size": 4.8, "mean_absolute_difference_in_changes_between_members_as_percent_of_their_mean_size": 8.5}, "LDA against r²SCAN+rVV10": {"on_each_member's_sign": {"agree": 2, "disagree": 0}, "on_each_pair's_order": {"agree": 1, "disagree": 0}, "mean_difference": -0.55, "mean_absolute_difference_as_percent_of_the_mean_size": 8.8, "mean_absolute_difference_in_changes_between_members_as_percent_of_their_mean_size": 19.6}}}, {"quantity": "1000 over the mean static permittivity", "methods_and_checks": ["DFT in VASP at 0 K, in small ordered cells, from structures that the learned potential PET-MAD proposed. Each functional has its own relaxations. A ferroelectric cell's permittivity is that of one frozen domain. So a dopant or strain that makes it more polar can lower it here, and yet raise it at room temperature, by bringing the Curie point nearer. No such permittivity has a check against measurements. Of the checks against measurements that bear on such cells, r²SCAN+rVV10 passed 1 and missed 4, as the members' records say. It missed the check of changes with doping and alloying. A doped cell is one arrangement in one shape of cell, either of which can decide the sign of a change. Undoped rutile TiO₂ is much too soft here. Its permittivity in r²SCAN+rVV10 is about 270 along a and 440 along c, against a measured 90 and 167 at room temperature, and 115 and 251 at 4 K (Samara and Peercy). So it probably turns polar too readily with strain or dopants. In PBEsol even the stress-free crystal distorts, by its vibration at (½, ½, ¼), which the real one doesn't."], "members": [{"member": "(101)", "note": "By formal charges, its ions' shifts give a polarisation in µC/cm² of 17.7 in r²SCAN+rVV10, 20.1 in PBEsol and 19.4 in the LDA. Since the film keeps the shear of its dopants' order, lengths in its plane differ by up to 1.1% in r²SCAN+rVV10 from those of an unsheared film on that electrode, whose permittivity could differ by tens of percent. Its own record lists a doubt.", "r²SCAN+rVV10": 11.6, "PBEsol": 11.6, "LDA": 10.6}, {"member": "(110)", "note": "By formal charges, its ions' shifts give a polarisation in µC/cm² of 12.8 in r²SCAN+rVV10, 15.8 in PBEsol and 21.6 in the LDA. Since the film keeps the shear of its dopants' order, lengths in its plane differ by up to 1.3% in r²SCAN+rVV10 from those of an unsheared film on that electrode, whose permittivity could differ by tens of percent. Its own record lists a doubt.", "r²SCAN+rVV10": 27.8, "PBEsol": 26.4, "LDA": 26.4}], "agreement": {"margin": 0.4, "all methods": {"on_each_member's_sign": {"agree": 2, "disagree": 0}, "on_each_pair's_order": {"agree": 1, "disagree": 0}}, "PBEsol against r²SCAN+rVV10": {"on_each_member's_sign": {"agree": 2, "disagree": 0}, "on_each_pair's_order": {"agree": 1, "disagree": 0}, "mean_difference": -0.7, "mean_absolute_difference_as_percent_of_the_mean_size": 3.6, "mean_absolute_difference_in_changes_between_members_as_percent_of_their_mean_size": 8.6}, "LDA against r²SCAN+rVV10": {"on_each_member's_sign": {"agree": 2, "disagree": 0}, "on_each_pair's_order": {"agree": 1, "disagree": 0}, "mean_difference": -1.2, "mean_absolute_difference_as_percent_of_the_mean_size": 6.1, "mean_absolute_difference_in_changes_between_members_as_percent_of_their_mean_size": 2.5}}}, {"quantity": "the permittivity between fields of ±1 MV/cm normal to the film", "methods_and_checks": ["DFT in VASP at 0 K, in small ordered cells, from structures that the learned potential PET-MAD proposed. Each functional has its own relaxations. Of the checks against measurements that bear on such cells, r²SCAN+rVV10 passed none and missed 1, as the members' records say. A doped cell is one arrangement in one shape of cell, either of which can decide the sign of a change."], "members": [{"member": "(101)", "note": "The field switches it in the LDA. Since the film keeps the shear of its dopants' order, lengths in its plane differ by up to 1.1% in r²SCAN+rVV10 from those of an unsheared film on that electrode, whose permittivity could differ by tens of percent. Its own record lists a doubt.", "r²SCAN+rVV10": 87.0, "PBEsol": 97.8, "LDA": 125.0}, {"member": "(110)", "note": "Since the film keeps the shear of its dopants' order, lengths in its plane differ by up to 1.3% in r²SCAN+rVV10 from those of an unsheared film on that electrode, whose permittivity could differ by tens of percent. Its own record lists a doubt.", "r²SCAN+rVV10": 32.7, "PBEsol": 32.9, "LDA": 31.4}], "agreement": {"margin": 2.6, "all methods": {"on_each_member's_sign": {"agree": 2, "disagree": 0}, "on_each_pair's_order": {"agree": 1, "disagree": 0}}, "PBEsol against r²SCAN+rVV10": {"on_each_member's_sign": {"agree": 2, "disagree": 0}, "on_each_pair's_order": {"agree": 1, "disagree": 0}, "mean_difference": 5.5, "mean_absolute_difference_as_percent_of_the_mean_size": 9.2, "mean_absolute_difference_in_changes_between_members_as_percent_of_their_mean_size": 19.5}, "LDA against r²SCAN+rVV10": {"on_each_member's_sign": {"agree": 2, "disagree": 0}, "on_each_pair's_order": {"agree": 1, "disagree": 0}, "mean_difference": 18.3, "mean_absolute_difference_as_percent_of_the_mean_size": 32.8, "mean_absolute_difference_in_changes_between_members_as_percent_of_their_mean_size": 72.4}}}, {"quantity": "the gap, in eV", "methods_and_checks": ["DFT in VASP at 0 K, in small ordered cells, from structures that the learned potential PET-MAD proposed. Each functional has its own relaxations, but for the hybrids and any G₀W₀, which are on the r²SCAN+rVV10 structures. Of the checks against measurements that bear on such cells, HSE06 passed 1 and missed none, as the members' records say. A doped cell is one arrangement in one shape of cell, either of which can decide the sign of a change."], "members": [{"member": "(101)", "note": "Since the film keeps the shear of its dopants' order, lengths in its plane differ by up to 1.1% in r²SCAN+rVV10 from those of an unsheared film on that electrode, whose permittivity could differ by tens of percent. Its own record lists a doubt.", "r²SCAN+rVV10": 2.63, "PBEsol": 2.32, "LDA": 2.24, "HSE06": 3.84, "dielectric-dependent hybrid": 3.8}, {"member": "(110)", "note": "Since the film keeps the shear of its dopants' order, lengths in its plane differ by up to 1.3% in r²SCAN+rVV10 from those of an unsheared film on that electrode, whose permittivity could differ by tens of percent. Its own record lists a doubt.", "r²SCAN+rVV10": 2.76, "PBEsol": 2.45, "LDA": 2.35, "HSE06": 3.97, "dielectric-dependent hybrid": 4.0}], "agreement": {"margin": 0.02, "all methods": {"on_each_member's_sign": {"agree": 2, "disagree": 0}, "on_each_pair's_order": {"agree": 1, "disagree": 0}}, "PBEsol against r²SCAN+rVV10": {"on_each_member's_sign": {"agree": 2, "disagree": 0}, "on_each_pair's_order": {"agree": 1, "disagree": 0}, "mean_difference": -0.31, "mean_absolute_difference_as_percent_of_the_mean_size": 11.5, "mean_absolute_difference_in_changes_between_members_as_percent_of_their_mean_size": 0.0}, "LDA against r²SCAN+rVV10": {"on_each_member's_sign": {"agree": 2, "disagree": 0}, "on_each_pair's_order": {"agree": 1, "disagree": 0}, "mean_difference": -0.4, "mean_absolute_difference_as_percent_of_the_mean_size": 14.8, "mean_absolute_difference_in_changes_between_members_as_percent_of_their_mean_size": 15.4}, "HSE06 against r²SCAN+rVV10": {"on_each_member's_sign": {"agree": 2, "disagree": 0}, "on_each_pair's_order": {"agree": 1, "disagree": 0}, "mean_difference": 1.21, "mean_absolute_difference_as_percent_of_the_mean_size": 44.9, "mean_absolute_difference_in_changes_between_members_as_percent_of_their_mean_size": 0.0}, "dielectric-dependent hybrid against r²SCAN+rVV10": {"on_each_member's_sign": {"agree": 2, "disagree": 0}, "on_each_pair's_order": {"agree": 1, "disagree": 0}, "mean_difference": 1.21, "mean_absolute_difference_as_percent_of_the_mean_size": 44.7, "mean_absolute_difference_in_changes_between_members_as_percent_of_their_mean_size": 53.8}}}]}